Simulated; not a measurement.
{"formula": "Pb2ZrTiO6", "space_group": "R3m", "property": "a dopant's or impurity's charge states, levels and formation energy", "of": {"defect": "Li on Zr's site"}, "series": ["Guests on Zr's site in Pb2ZrTiO6 (R3m)", "Li on Zr's site in different crystals"], "results": {"r²SCAN": {"method": {"name": "r²SCAN supercell at one k-point, searched from several starting structures in PBEsol, corrected for its size, and set against HSE06's band edges, with the energies of the states that are stable or nearly so from a larger supercell of 130 atoms", "program": "VASP 6.6.1 for the supercells and the alignment of the band edges, and our DFT code for the host's permittivities, gap in HSE06 and competing phases, with our own scripts for the search, the relaxations and the size correction", "known_error": "As it's run here, against 16 measured levels of s and p elements on a site (12 in Si or Ge), this method was 0.09 eV off on average, or 7% of the gap (34% at worst), where guessing mid-gap is 31% off. That passed our mark. It gave no value for 2 more. The tests of the method as it's run here weren't blind: the calculation, and our rules for which values count, were refined after results on those cases had been seen, though nothing was fitted to them. Formation energies were checked only for 8 interstitial 3d metals in Si, and were 0.43 eV (16%) from measured ones on average, and mostly too low.", "formation_energies": "They are VASP's, all lowered by 0.04 eV, which is our DFT code's difference from it on single points at a charge of −3, each with its own elements. That is because VASP's PAW files here are lighter."}, "values": {"host_band_gap_in_HSE06_eV": 3.88, "stable_charges": [0, -1, -3], "further_charges_may_be_stable": true, "transition_levels": [{"charges": "0/-1", "above_valence_band_eV": null, "below_conduction_band_eV": null}, {"charges": "-1/-3", "above_valence_band_eV": 0.55, "below_conduction_band_eV": 3.33}], "formation_energy_with_fermi_level_at_valence_band_top_eV": {"0": null, "-1": 3.85, "-3": 4.94}, "formation_energy_with_fermi_level_in_mid_gap_eV": -0.87, "growth_for_these_energies": {"favours_the_defect": "most", "chemical_potentials_from_elements_at_0_K_eV": {"Li": -2.95, "Zr": -9.04}, "in_equilibrium_with": ["the phases into which the crystal would decompose, in its place", "O₂ gas at 1000 K and 1 bar", "solid PbO from the Materials Project", "solid PbTiO₃ from the Materials Project", "solid Li₂TiO₃ from the Materials Project", "solid ZrO₂ from the Materials Project"]}}, "bader_charges": {"method": "Bader's partition of r²SCAN's density in our DFT code, on VASP's structures and spins, in units of e. They are usually much smaller than formal charges.", "by_the_cell's_charge": {"−1": {"guest": 0.9, "atom_that_it_replaces": 2.64, "nearest_neighbours": [{"element": "O", "count": 5, "mean_charge": -1.05, "in_the_perfect_crystal": -1.3}]}, "−3": {"guest": 0.9, "atom_that_it_replaces": 2.64, "nearest_neighbours": [{"element": "O", "count": 6, "mean_charge": -1.3, "in_the_perfect_crystal": -1.3}]}}}, "second_code": {"method": "Our DFT code repeated the stable states in r²SCAN as single points on VASP's structures and spins, with its own PAW files and its own energies of the elements. It then searched each for a lower electronic state, with the spin free and the atoms held. The structures, the band edges, any change in a larger supercell and any hydrogen-like estimate are taken from the first calculation, so those aren't checked.", "levels_above_valence_band": {"(−1/−3)": {"VASP_eV": 0.55, "dft_eV": 0.56, "difference_as_percent_of_the_gap": 0.4}}, "formation_energy_from_the_elements_in_mid_gap": {"VASP_eV": 5.26, "dft_eV": 5.21, "difference_as_percent": -0.8}, "search_by_charge": {"−1": "It found no state more than 0.05 eV lower.", "−3": "It found no state more than 0.05 eV lower."}}}, "HSE06": {"method": {"name": "HSE06 supercell at one k-point, with the atoms relaxed from where r²SCAN left them after a search in PBEsol, and also from where the other hybrid did, and from its own state with a further hole, and corrected for its size, with r²SCAN's changes of energy in a larger supercell of 130 atoms", "program": "Our DFT code, after the semilocal runs in VASP 6.6.1, with our own scripts for the search, the relaxations and the size correction", "known_error": "As it's run here, against 18 measured levels of s and p elements on a site (13 in Si or Ge), this method was 0.08 eV off on average, or 9% of the gap (36% at worst), and mostly too high, where guessing mid-gap is 32% off. That passed our mark. The tests of the method as it's run here weren't blind: the calculation, and our rules for which values count, were refined after results on those cases had been seen, though nothing was fitted to them."}, "values": {"host_band_gap_eV": 3.92, "stable_charges": null, "transition_levels": [{"charges": "+3/+1", "above_valence_band_eV": null, "below_conduction_band_eV": null}, {"charges": "+1/0", "above_valence_band_eV": 0.41, "below_conduction_band_eV": 3.51}, {"charges": "0/-3", "above_valence_band_eV": 0.79, "below_conduction_band_eV": 3.13}]}}, "DD-RSH-CAM": {"method": {"name": "DD-RSH-CAM supercell at one k-point, with the atoms relaxed from where r²SCAN left them after a search in PBEsol, and also from where the other hybrid did, and from its own state with a further hole, and corrected for its size, with r²SCAN's changes of energy in a larger supercell of 130 atoms", "program": "Our DFT code, after the semilocal runs in VASP 6.6.1, with our own scripts for the search, the relaxations and the size correction", "known_error": "As it's run here, against 16 measured levels of s and p elements on a site (13 in Si or Ge), this method was 0.10 eV off on average, or 10% of the gap (42% at worst), and mostly too high, where guessing mid-gap is 31% off. That passed our mark. It gave no value for 2 more. The tests of the method as it's run here weren't blind: the calculation, and our rules for which values count, were refined after results on those cases had been seen, though nothing was fitted to them."}, "values": {"host_band_gap_eV": 4.42, "stable_charges": null, "transition_levels": [{"charges": "+3/+2", "above_valence_band_eV": null, "below_conduction_band_eV": null}, {"charges": "+2/+1", "above_valence_band_eV": null, "below_conduction_band_eV": null}, {"charges": "+1/0", "above_valence_band_eV": 0.61, "below_conduction_band_eV": 3.8}, {"charges": "0/-3", "above_valence_band_eV": 1.12, "below_conduction_band_eV": 3.29}]}}}, "agreement": "This defect has no settled list of stable charges in HSE06 or DD-RSH-CAM, so the functionals aren't compared on those, or on whether it has donor or acceptor levels. Of the levels that can be compared, (0/−3) differs most: HSE06 and DD-RSH-CAM put it 20% and 25% of the way up their gaps, and differ by 5% of the gap. Levels that aren't settled in r²SCAN, HSE06 and DD-RSH-CAM are left out of this comparison, and may differ more. These results aren't independent: the hybrids start from r²SCAN's structures and spins, from each other's, or from their own with a further hole, and try no other charge, and r²SCAN takes HSE06's band edges. At a charge of +1 their spins differ, with a net moment of 0 μB in HSE06 and 2 μB in DD-RSH-CAM.", "formation_energy_from_the_elements_in_mid_gap": {"about": "The guest comes from its element at 0 K, and any atom that it replaces returns to its own, so no compound limits their chemical potentials. The Fermi level is in the middle of HSE06's gap, and each method has its own lowest charge there. The elements have r²SCAN's structures and magnetic orders in each method, but for weak moments and moves worth under 0.05 eV, and any change that r²SCAN found in a larger supercell is added in each, unless the notes on HSE06 say otherwise. Unless it's noted otherwise, the r²SCAN and rev-vdW-DF2 values are VASP's, shifted by our DFT code's difference from it on single points in r²SCAN. The HSE06 value comes from the same code and supercells as its levels, with no dispersion forces. The rev-vdW-DF2 value comes from single points in VASP on r²SCAN's structures and spins, at each charge within 0.5 eV of the lowest in r²SCAN. HSE06's and rev-vdW-DF2's formation energies haven't been checked against measurements. HSE06's value rests on elemental Zr, and a hybrid is poorly suited to a metal with partly filled d bands.", "r²SCAN": {"program": "VASP, shifted towards our DFT code", "charge": -3, "energy_eV": 5.21}, "HSE06": {"program": "our DFT code", "charge": -3, "energy_eV": 5.24, "by_charge_with_fermi_level_at_valence_band_top_eV": {"+1": 8.33, "0": 8.75, "−3": 11.11}}, "rev-vdW-DF2": {"program": "VASP, shifted towards our DFT code", "charge": -3, "energy_eV": 4.71}, "agreement": {"on_the_sign": "they agree", "spread_eV": 0.53, "spread_as_percent_of_the_mean_size": 10}}, "explaining_quantities": {"about": "These are for the first supercell, and the charges that came out stable, except those whose energy is only an estimate. Each functional relaxes from the last one's structure, and stops once it's predicted to gain under 8 meV more (16 in r²SCAN, after its first step), so distances may be a few hundredths of an Å off its own minimum, or still the last one's. One k-point can split bonds that should be equal, by as much as 6% for a soft centre in a narrow gap, and so a splitting of that size doesn't show a real distortion. A guest's move off its site may be false too. Orbitals are Kohn–Sham ones at the supercell's one k-point, which misses the band edges, and count from that functional's own valence-band top with no correction for the cell's charge, so they aren't transition levels. The nearest atoms needn't all be bonded.", "host_band_edges_on_r²SCAN's_structure_with_the_mean_potentials_aligned": {"r²SCAN": {"valence_band_top_eV": 0.0, "conduction_band_bottom_eV": 2.99}, "HSE06": {"valence_band_top_eV": -0.43, "conduction_band_bottom_eV": 3.45}}, "host_static_permittivity_in_r²SCAN_principal_values": [30.0, 177.4, 177.4], "r²SCAN": {"moments_and_shares": "within VASP's atomic spheres", "nearest_atoms_of_the_replaced_atom_Å": {"O": [2.02, 2.02, 2.02, 2.19, 2.19, 2.2]}, "by_charge": {"-1": {"nearest_atoms_Å": {"O": [1.88, 1.98, 2.04, 2.1, 2.23, 2.38]}, "guest_off_its_site_Å": 0.3, "largest_move_of_a_host_atom_Å": 1.6, "the_cell's_moment_μB": 0, "highest_filled_orbital": {"eV": 0.11, "percent_on_the_guest": 0}, "lowest_empty_orbital": {"eV": 3.16, "percent_on_the_guest": 0}}, "-3": {"nearest_atoms_Å": {"O": [1.98, 2.02, 2.05, 2.25, 2.26, 2.29]}, "guest_off_its_site_Å": 0.04, "largest_move_of_a_host_atom_Å": 0.54, "the_cell's_moment_μB": 0, "highest_filled_orbital": {"eV": -0.15, "percent_on_the_guest": 0}, "lowest_empty_orbital": {"eV": 3.17, "percent_on_the_guest": 0}}}}, "HSE06": {"moments_and_shares": "Hirshfeld's and Voronoi's, in our DFT code", "nearest_atoms_of_the_replaced_atom_Å": {"O": [2.01, 2.01, 2.01, 2.21, 2.21, 2.22]}, "by_charge": {"+3": {"is_settled": false, "nearest_atoms_Å": {"O": [2.09, 2.11, 2.14, 2.21, 2.23, 2.39]}, "guest_off_its_site_Å": 0.23, "largest_move_of_a_host_atom_Å": 1.36, "the_cell's_moment_μB": 0, "highest_filled_orbital": {"eV": -0.11, "percent_on_the_guest": 0}, "lowest_empty_orbital": {"eV": 1.92, "percent_on_the_guest": 0}}, "+1": {"is_settled": false, "nearest_atoms_Å": {"O": [2.01, 2.02, 2.08, 2.09, 2.17, 2.49]}, "guest_off_its_site_Å": 0.28, "largest_move_of_a_host_atom_Å": 1.63, "the_cell's_moment_μB": 0, "highest_filled_orbital": {"eV": -0.11, "percent_on_the_guest": 0}, "lowest_empty_orbital": {"eV": 2.21, "percent_on_the_guest": 0}}, "0": {"is_settled": false, "nearest_atoms_Å": {"O": [1.91, 1.98, 2.01, 2.03, 2.18, 2.44]}, "guest_off_its_site_Å": 0.39, "largest_move_of_a_host_atom_Å": 1.65, "the_cell's_moment_μB": 1, "moment_on_the_guest_μB": 0.0, "highest_filled_orbital": {"eV": -0.09, "percent_on_the_guest": 1}, "lowest_empty_orbital": {"eV": 2.22, "percent_on_the_guest": 0}}, "-3": {"is_settled": false, "nearest_atoms_Å": {"O": [1.98, 2.02, 2.04, 2.3, 2.31, 2.34]}, "guest_off_its_site_Å": 0.06, "largest_move_of_a_host_atom_Å": 0.55, "the_cell's_moment_μB": 0, "highest_filled_orbital": {"eV": -0.17, "percent_on_the_guest": 0}, "lowest_empty_orbital": {"eV": 4.17, "percent_on_the_guest": 0}}}}, "DD-RSH-CAM": {"moments_and_shares": "Hirshfeld's and Voronoi's, in our DFT code", "nearest_atoms_of_the_replaced_atom_Å": {"O": [2.0, 2.0, 2.01, 2.22, 2.22, 2.23]}, "by_charge": {"+3": {"is_settled": false, "nearest_atoms_Å": {"O": [2.06, 2.18, 2.21, 2.21, 2.23, 2.46]}, "guest_off_its_site_Å": 0.19, "largest_move_of_a_host_atom_Å": 1.45, "the_cell's_moment_μB": 0, "highest_filled_orbital": {"eV": -0.12, "percent_on_the_guest": 0}, "lowest_empty_orbital": {"eV": 2.58, "percent_on_the_guest": 0}}, "+2": {"is_settled": false, "nearest_atoms_Å": {"O": [1.99, 2.02, 2.05, 2.06, 2.38, 2.44]}, "guest_off_its_site_Å": 0.48, "largest_move_of_a_host_atom_Å": 1.71, "the_cell's_moment_μB": 1, "moment_on_the_guest_μB": 0.01, "highest_filled_orbital": {"eV": -0.19, "percent_on_the_guest": 0}, "lowest_empty_orbital": {"eV": 2.5, "percent_on_the_guest": 0}}, "+1": {"is_settled": false, "nearest_atoms_Å": {"O": [1.93, 1.95, 1.99, 2.06, 2.22, 2.41]}, "guest_off_its_site_Å": 0.46, "largest_move_of_a_host_atom_Å": 1.68, "the_cell's_moment_μB": 2, "moment_on_the_guest_μB": 0.01, "highest_filled_orbital": {"eV": -0.12, "percent_on_the_guest": 0}, "lowest_empty_orbital": {"eV": 2.38, "percent_on_the_guest": 1}}, "0": {"is_settled": false, "nearest_atoms_Å": {"O": [1.89, 1.94, 1.99, 2.0, 2.25, 2.59]}, "guest_off_its_site_Å": 0.49, "largest_move_of_a_host_atom_Å": 1.68, "the_cell's_moment_μB": 1, "moment_on_the_guest_μB": 0.0, "highest_filled_orbital": {"eV": -0.14, "percent_on_the_guest": 0}, "lowest_empty_orbital": {"eV": 3.16, "percent_on_the_guest": 1}}, "-3": {"is_settled": false, "nearest_atoms_Å": {"O": [1.97, 2.01, 2.04, 2.34, 2.35, 2.38]}, "guest_off_its_site_Å": 0.09, "largest_move_of_a_host_atom_Å": 0.54, "the_cell's_moment_μB": 0, "highest_filled_orbital": {"eV": -0.17, "percent_on_the_guest": 0}, "lowest_empty_orbital": {"eV": 4.82, "percent_on_the_guest": 0}}}}}, "structure": {"host": {"relaxed_in": "r²SCAN", "relaxed_by": "our DFT code", "cell": {"a": 5.734, "c": 14.243}, "sites": [["Pb", "3a", 0, 0, 0], ["Pb", "3a", 0, 0, 0.4975], ["Zr", "3a", 0, 0, 0.7297], ["Ti", "3a", 0, 0, 0.2297], ["O", "9b", 0.1667, 0.8333, 0.2936], ["O", "9b", 0.1768, 0.8232, 0.7988]], "starting_structure": "a calculated one from the Materials Project"}, "defect_in_r²SCAN": {"supercell_vectors_Å": [[5.734, -6.621, -4.748], [-2.867, 8.276, -4.748], [5.734, 6.621, 4.748]], "the_16_nearest_atoms_from_the_guest_by_charge_Å": {"-1": [["O", 1.08, 0.49, 1.46], ["O", -1.26, 0.86, -1.26], ["O", -1.31, -0.97, 1.22], ["O", 0.35, -1.61, -1.3], ["O", 1.65, -0.87, 1.22], ["O", 1.79, 0.91, -1.27], ["Pb", -2.5, -1.29, -0.74], ["Pb", 0.19, 0.24, -3.02], ["Pb", 2.74, -1.28, -0.96], ["Pb", 0.25, -2.94, 1.5], ["Pb", -2.76, 1.87, 1.51], ["Pb", 0.15, 3.57, -0.96], ["Pb", 0.34, 0.25, 3.78], ["Pb", 3.05, 1.79, 1.49], ["Ti", -2.63, 1.77, -2.2], ["Ti", -2.56, -1.52, 2.54]], "-3": [["O", -0.03, 1.72, 0.98], ["O", 1.51, -0.9, 0.99], ["O", -1.55, -0.88, 1.01], ["O", 1.49, 0.85, -1.46], ["O", -0.08, -1.72, -1.45], ["O", -1.55, 0.82, -1.47], ["Pb", -0.04, -2.8, 1.22], ["Pb", 2.41, 1.41, 1.25], ["Pb", -2.58, -1.43, -1.0], ["Pb", -2.47, 1.45, 1.28], ["Pb", 0.02, -0.09, -3.16], ["Pb", -0.02, 3.04, -0.91], ["Pb", 2.7, -1.55, -0.92], ["Pb", -0.03, 0.05, 3.82], ["Ti", 2.84, -1.68, 2.34], ["Ti", -2.9, -1.67, 2.34]]}}}, "notes": {"on all the methods": ["Charges from +3 to −3 were calculated, in a supercell of 60 atoms whose images lie 10.0 Å apart. There, at one mean-value k-point, away from Γ, VASP relaxed 132 defect structures with PBEsol, and then, with r²SCAN, the best at each charge that the defect held. A relaxation stops, often at its first step in the second functional, once it is predicted to gain under 4 meV more in the first or 8 meV in the second (16 after its first step), and that gain is counted. One that runs out of steps may have up to 50 meV left. The size correction (after Kumagai and Oba) uses a static permittivity of 30 to 177 by axis. Of the structures in PBEsol, 64 began from random distortions, at charges of +3, +2, +1, 0, −1 and −3, and 38 of these came to no usable end. Where PBEsol left other forms near the best there, the lowest few were relaxed in r²SCAN too. Next, four in PBEsol began from the best structure of a nearby charge. Last, at +1, 16 in PBEsol began with two of the host's O atoms joined. That stage, with its finds carried to nearby charges, lowered the first supercell's own state by 0.13 eV at +1 and 0.09 eV at 0. Since the first supercell's size can decide between close structures, two more of them, at a charge of −3, were relaxed in r²SCAN in a larger one too. No clearly lower state came of that.", "At a charge of +3, +2, +1 and −1 at least one starting structure didn't settle, or moved atoms too far out for this cell, and is left out. At a charge of +3 the search's last stage found a form 0.3 eV lower in PBEsol. It isn't counted, since it moved atoms too far out for this cell, may have distorted the crystal as a whole, or didn't settle in r²SCAN, so such a state isn't ruled out, and the energy and levels at that charge may be off by as much. At a charge of +2 the search's last stage found a form 0.2 eV lower in PBEsol. It isn't counted, since it moved atoms too far out for this cell, may have distorted the crystal as a whole, or didn't settle in r²SCAN, so such a state isn't ruled out, and the energy and levels at that charge may be off by as much.", "Only the nearest neighbours are listed, so longer bonds may be left out.", "Every value leaves out spin–orbit coupling, which in r²SCAN narrows the host's gap by 0.03 eV (1%).", "The host was relaxed with its symmetry kept. On a coarser k-mesh that both codes took, VASP's gap with the supercell's PAW files differs from our DFT code's in HSE06 by −0.056 eV (−1.4%), and in DD-RSH-CAM by +0.013 eV (+0.3%). The conduction-band bottom is set by our DFT code's gap, so depths below it from VASP's cells would change by as much against VASP's own.", "DD-RSH-CAM's share of exact exchange comes from the electronic permittivity in r²SCAN, and wasn't made self-consistent. Fitted to the screening in the random-phase approximation on r²SCAN's bands, its inverse range is 1.40 Å⁻¹.", "The search can still miss a lower structure. In 91 settled defects of a random sample, twelve further random starting structures at each charge that they held lowered the least energy at some Fermi level by over 0.1 eV in 11, in r²SCAN's first supercell. The median of those falls was 0.4 eV (17% of the gap), and the largest 1.9 eV. Counting unstable charges too, 27 of 424 states fell by over 0.1 eV. This record's values include no such further random structures.", "At a charge of +1 and 0, the stage with random starts replaced the search's earlier state, for a gain of under 0.5 eV. That earlier state didn't go on to any larger supercell or hybrid, where it could be the lower. ", "To scale any error here, 0.1 eV is 2.6% of this crystal's gap in HSE06. The tests and other runs of ours that the methods' notes cite mostly used earlier builds of the programs."], "on r²SCAN": ["Aligned by the mean electrostatic potential, HSE06's valence-band top lies 0.43 eV below r²SCAN's, and its conduction-band bottom 0.46 eV above r²SCAN's, whose gap is 2.99 eV with the supercell's settings. Unless it is said below, a deep level stays put while those edges move, so its depth changes by that edge's shift.", "With r²SCAN, VASP also relaxed the states that are stable or nearly so in a larger supercell, of 130 atoms whose images lie 12.8 Å apart, and corrected them likewise. That changed their energies by 0.00 eV at −1, −0.16 eV at −2, +0.09 eV at −2 with the hole trapped, −0.09 eV at −2 with the hole trapped in another way and −0.14 eV at −3. The results include those changes, while the structures and the relaxation that follows a capture are the first cell's. Any other charge takes the change of the nearest one that was repeated without a trapped carrier. Counting from the valence-band top, the first cell alone gave (0/−1) not settled; (−1/−3) at 0.62 eV. A still larger cell might move the formation energy by up to as much again, either way.", "The level (0/−1) isn't settled: at a charge of 0, its hole might trap itself in so polar a crystal, and no distortion that would trap it was calculated. The level (−1/−3) takes more than one electron at once (negative U), and there the charge −2 lies 0.25 eV higher with its hole self-trapped (and its self-interaction taken out). It isn't known whether the defect can turn positive.", "At a charge of −3, it has 6 O at 1.98 to 2.29 Å, where Zr had 6 O at 2.01 to 2.21 Å. At a charge of −1, it has 6 O at 1.88 to 2.38 Å, where Zr had 6 O at 2.01 to 2.21 Å, and lies 0.3 Å off the site, and one O atom has moved 1.6 Å off its site, and two O have formed a bond of 1.49 Å.", "These energies put the crystal 31 meV per atom above its competing phases of other formulas, so it is taken as level with them, which narrows the chemical potentials' range or fixes them.", "The following capture's numbers are only for information, and aren't settled, since one of its two states is never stable. At a charge of −2 the defect can capture an electron from the conduction-band bottom, which frees 3.58 eV. The atoms then move, by 4.9 amu^½ Å in mass-weighted distance, and give 0.87 eV to phonons, so the emission peaks at 2.71 eV. Of that relaxation, 0.30 eV is the correction for the cell's size, mostly for the ions' polarisation beyond it. The motion and its forces are only those within the cell. By the forces that set off that motion, the phonons' mean energy is 47 meV, and so the Huang–Rhys factor is 19. That makes the band 0.48 eV wide at half its height in the cold, and 0.56 eV at 300 K. The two states' parabolas cross 2.1 eV up, which is the classical barrier to capture without light. Any error in HSE06's gap passes into these energies. This capture is at the level (−2/−3), 0.30 eV above the valence-band top and 3.58 eV below the conduction-band bottom. That isn't among the levels above, since the state at a charge of −2 misses being stable by 0.25 eV where it comes nearest. In that state the hole traps itself. 28% of its orbital is on one Pb, with 42% in all on four O nearby. The Pb's 3 bonds to O, of 2.32 to 2.56 Å, shorten by between 0.10 and 0.24 Å. At one O, the angle between its two bonds closes from 171° to 162°.", "These further numbers aren't settled. States at a charge of +3, +1 and 0 aren't counted, since this method can't put a further, loosely held hole on the same footing as the trapped first one. If they are counted, then by r²SCAN's own states, at +3, +2, +1, 0, −1, −2 and −3, without the trapped one, (+3/+1) lies 0.47 eV above the valence-band top, (+1/0) lies 0.63 eV above the valence-band top, (0/−3) lies 0.68 eV above the valence-band top and the metastable (0/−1) lies 0.94 eV above the valence-band top.", "These numbers aren't settled, and are only for information. With the Fermi level at the valence-band top, the formation energy came out at 3.85 eV or less at a charge of 0. A bound isn't a run's energy, but that of the next charge with a weakly bound carrier added.", "With the Fermi level at the valence-band top, the formation energy is 4.65 eV at a charge of −2. By these runs that charge is never stable.", "O₂ is taken as no richer than at 1000 K and 1 bar, and all else is at 0 K. With the Fermi level less than 2.23 eV below the conduction-band bottom its energy is below zero, so it would form until it had pushed the Fermi level back.", "In such a compound of Pb and Ti, HSE06's gap may be too wide as well as too narrow, and the levels' depths err with it. The edges' error also passes into the formation energies of charged states, and of those with a shallow or localised carrier.", "The chemical potentials rest on energies at 0 K in r²SCAN, by our DFT code, of the elements, the host and any competing phases, each relaxed within its symmetry and searched for lower magnetic states in small cells. Those phases were picked from lists of known and predicted crystals by earlier calculations and learned potentials' estimates, so one may have been missed. Unmeasured cells that seem to be only the host with a little of the guest weren't counted.", "Between the charges −1 and −3 this Li's Bader charge changes by only 0.01 e, so the carriers that make that difference probably lie mostly on the host's atoms.", "This Li has no valence electron left to give once the defect's charge is −3, so at −1 the further holes are on the host's atoms."], "on HSE06": ["Our DFT code then relaxed the perfect cell and eleven of the defect's structures in HSE06, on the same lattice. The perfect cell's atoms moved by up to 0.04 Å, which gained 0.07 eV, and the defect's structures were given the same moves beforehand. The valence-band top and the gap of 3.92 eV are HSE06's by our DFT code for the crystal's own cell, whose atoms were relaxed likewise, but on a k-mesh and with its symmetry kept. That widened the gap by 0.04 eV.", "This hybrid lacks a form that a semilocal search found. At a charge of +3 a lower form was found that couldn't be counted, so its energy and levels aren't settled.", "At each structure's end our DFT code searched for a lower electronic state, with the net spin free. The atoms were held in that search, so it can miss a state that is lower only once they have moved. For the states that count it found none more than 0.03 eV lower.", "At a charge of 0 the defect was also relaxed from the structure and spin that it first had in DD-RSH-CAM, which gave no clearly lower state that it holds tightly. At a charge of −2 the defect was also relaxed from the structure and spin that it first had in DD-RSH-CAM, which gave the state that counts, whose gain on relaxing is from there. At a charge of +1 the defect was also relaxed from this hybrid's state at a charge of 0, with a further hole put on another O nearby, which gave no clearly lower state with that hole trapped.", "With r²SCAN, VASP also relaxed the states that are stable or nearly so in a larger supercell, of 130 atoms whose images lie 12.8 Å apart, and corrected them likewise. That changed their energies by 0.00 eV at −1, −0.09 eV at −2 and −0.14 eV at −3. HSE06 wasn't run in that cell, and its energies at those charges are given the same changes. Any other charge takes the change of the nearest one that was repeated without a trapped carrier. Where its own hole is spread and not trapped, that state takes the change of the one without it.", "As the Fermi level rises through the gap, the defect's charge seems to go from +3 to +1, then 0, then −3. (+3/+1) isn't settled, and came out 0.36 eV above the valence-band top and 3.56 eV below the conduction-band bottom. It takes more than one electron at once, but there the charge +2 lies 0.02 eV higher, so near that a negative U isn't shown. (+1/0) lies 0.41 eV above the valence-band top and 3.51 eV below the conduction-band bottom. (0/−3) lies 0.79 eV above the valence-band top and 3.13 eV below the conduction-band bottom. It takes more than one electron at once (negative U), and there the charge −1 lies 0.27 eV higher and −2 lies 0.49 eV higher.", "Counting from the valence-band top, the study from r²SCAN's energies, in HSE06's gap of 3.88 eV on r²SCAN's structure, has (0/−1) not settled; (−1/−3) at 0.54 eV.", "At a charge of −3, it has 6 O at 1.98 to 2.34 Å, where Zr had 6 O at 2.00 to 2.23 Å. At a charge of 0, with one unpaired electron and 86% of the atoms' spin on two O, it has 5 O at 1.91 to 2.18 Å, where Zr had 6 O at 2.00 to 2.23 Å (of which 1 O is now 2.44 Å away), and lies 0.4 Å off the site, and one O atom has moved 1.6 Å off its site, and two O have formed a bond of 1.31 Å. At a charge of +1, it has 5 O at 2.01 to 2.17 Å, where Zr had 6 O at 2.00 to 2.23 Å (of which 1 O is now 2.49 Å away), and lies 0.3 Å off the site, and one O atom has moved 1.6 Å off its site, and two O have formed a bond of 1.40 Å. At a charge of +3, it has 6 O at 2.09 to 2.39 Å, where Zr had 6 O at 2.00 to 2.23 Å, and 2 O atoms have moved 1.3 to 1.4 Å off their sites, and two O have formed a bond of 1.35 Å.", "The defect's own relaxation in HSE06 gained 0.16 eV at +3, 0.19 eV at +2, 0.15 eV at +1, 0.19 eV at 0, 0.07 eV at −1, 0.03 eV at −2 and 0.03 eV at −3.", "The following capture's numbers are only for information, and aren't settled, since one of its two states isn't counted as stable. At a charge of 0 the defect can capture an electron from the conduction-band bottom, which frees 2.86 eV. The atoms then move, by 10.4 amu^½ Å in mass-weighted distance, and give 1.40 eV to phonons, so the emission peaks at 1.46 eV. Of that relaxation, 0.32 eV is the correction for the cell's size, mostly for the ions' polarisation beyond it. The motion and its forces are only those within the cell. By the forces that set off that motion, the phonons' mean energy is 87 meV, and so the Huang–Rhys factor is 16. That makes the band 0.82 eV wide at half its height in the cold, and 0.85 eV at 300 K. The two states' parabolas cross 0.38 eV up, which is the classical barrier to capture without light. Any error in HSE06's gap passes into these energies. The two charges' structures weren't found in matching places and orientations, and copies that are alike in the crystal can differ in energy in this supercell at its one k-point. So the final state was relaxed again from its copy nearest the initial structure, and ended 0.06 eV lower. The relaxation above is to the state as first found, and is unsure by at least that difference, which is 4% of it. This capture is at the level (0/−1), 1.06 eV above the valence-band top and 2.86 eV below the conduction-band bottom. That isn't among the levels above, since the state at a charge of −1 misses being stable by 0.27 eV where it comes nearest. In that state, it has 5 O at 1.87 to 2.22 Å, where Zr had 6 O at 2.00 to 2.23 Å (of which 1 O is now 2.44 Å away), and lies 0.3 Å off the site, and one O atom has moved 1.6 Å off its site, and two O have formed a bond of 1.45 Å.", "In such a compound of Pb and Ti, HSE06's gap may be too wide as well as too narrow, and the levels' depths err with it.", "The search can miss holes that are trapped on separate anions, and the hybrid was given a further start for them only where its notes say so, on one choice of atoms. So a state with several holes may lie lower than any here, by some tenths of an eV or more, which would move or add levels on the valence band's side.", "This Li has no valence electron left to give once the defect's charge is −3, so at +1 and +3 the further holes are on the host's atoms."], "on DD-RSH-CAM": ["Our DFT code then relaxed the perfect cell and ten of the defect's structures in DD-RSH-CAM, on the same lattice. The perfect cell's atoms moved by up to 0.06 Å, which gained 0.17 eV, and the defect's structures were given the same moves beforehand. The valence-band top and the gap of 4.42 eV are DD-RSH-CAM's by our DFT code for the crystal's own cell, whose atoms were relaxed likewise, but on a k-mesh and with its symmetry kept. That widened the gap by 0.05 eV. DD-RSH-CAM's share of exact exchange falls from 100% at short range to 16% at long range, which is the inverse of the crystal's electronic permittivity, and is half way between at 0.3 Å. Where a band edge is made of d levels whose shell isn't full, DD-RSH-CAM's gap can be far too wide: by 1 to 3 eV in the monoxides from MnO to NiO (Liu et al., 2020, J. Phys.: Condens. Matter 32, 015502). In our tests it is 0.7 eV too wide in TiO₂, whose shell is empty, and in LiCoO₂, whose cobalt has no moment, it is 6.5 eV where HSE06 gives 4.2.", "This hybrid lacks a form that a semilocal search found. At a charge of +2 a lower form was found that couldn't be counted, so its energy and levels aren't settled. At a charge of +3 a lower form was found that couldn't be counted, so its energy and levels aren't settled.", "At each structure's end our DFT code searched for a lower electronic state, with the net spin free. The atoms were held in that search, so it can miss a state that is lower only once they have moved. For the states that count it found none more than 0.03 eV lower.", "At a charge of 0 the defect was also relaxed from the structure and spin that it first had in HSE06, which gave no clearly lower state that it holds tightly. At a charge of +1 the defect was also relaxed from this hybrid's state at a charge of 0, with a further hole put on another O nearby, which gave the state that counts, whose gain on relaxing is from there. It takes the larger supercell's change at 0, whatever is said of its own charge.", "With r²SCAN, VASP also relaxed the states that are stable or nearly so in a larger supercell, of 130 atoms whose images lie 12.8 Å apart, and corrected them likewise. That changed their energies by 0.00 eV at −1, −0.09 eV at −2 and −0.14 eV at −3. DD-RSH-CAM wasn't run in that cell, and its energies at those charges are given the same changes. Any other charge takes the change of the nearest one that was repeated without a trapped carrier. Where its own hole is spread and not trapped, that state takes the change of the one without it.", "As the Fermi level rises through the gap, the defect's charge seems to go from +3 to +2, then +1, then 0, then −3. (+3/+2) isn't settled, and came out 0.43 eV above the valence-band top and 3.99 eV below the conduction-band bottom. (+2/+1) isn't settled, and came out 0.47 eV above the valence-band top and 3.95 eV below the conduction-band bottom. (+1/0) lies 0.61 eV above the valence-band top and 3.80 eV below the conduction-band bottom. (0/−3) lies 1.12 eV above the valence-band top and 3.29 eV below the conduction-band bottom. It takes more than one electron at once (negative U), and there the charge −1 lies 0.37 eV higher and −2 lies 0.47 eV higher.", "Counting from the valence-band top, the study from r²SCAN's energies, in HSE06's gap of 3.9 eV, has (0/−1) not settled; (−1/−3) at 0.54 eV. That puts (−1/−3) 3.33 eV below HSE06's conduction-band bottom.", "At a charge of −3, it has 6 O at 1.97 to 2.38 Å, where Zr had 6 O at 1.99 to 2.24 Å. At a charge of 0, with one unpaired electron and 89% of the atoms' spin on two O, it has 5 O at 1.89 to 2.25 Å, where Zr had 6 O at 1.99 to 2.24 Å (of which 1 O is now 2.59 Å away), and lies 0.5 Å off the site, and one O atom has moved 1.7 Å off its site, and two O have formed a bond of 1.29 Å. At a charge of +1, with two unpaired electrons and 85% of the atoms' spin on three O, it has 6 O at 1.93 to 2.41 Å, where Zr had 6 O at 1.99 to 2.24 Å, and lies 0.5 Å off the site, and one O atom has moved 1.7 Å off its site, and two O have formed a bond of 1.29 Å. At a charge of +2, with one unpaired electron and 87% of the atoms' spin on two O, it has 5 O at 1.99 to 2.38 Å, where Zr had 6 O at 1.99 to 2.24 Å (of which 1 O is now 2.44 Å away), and lies 0.5 Å off the site, and one O atom has moved 1.7 Å off its site, and two O have formed a bond of 1.26 Å. At a charge of +3, it has 6 O at 2.06 to 2.46 Å, where Zr had 6 O at 1.99 to 2.24 Å, and 2 O atoms have moved 1.3 to 1.5 Å off their sites, and two O have formed a bond of 1.36 Å.", "The defect's own relaxation in DD-RSH-CAM gained 0.39 eV at +3, 0.39 eV at +2, 0.34 eV at +1, 0.39 eV at 0, 0.17 eV at −1, 0.27 eV at −2 and 0.09 eV at −3.", "The following capture's numbers are only for information, and aren't settled, since one of its two states isn't counted as stable. At a charge of 0 the defect can capture an electron from the conduction-band bottom, which frees 2.92 eV. The atoms then move, by 10.3 amu^½ Å in mass-weighted distance, and give 1.49 eV to phonons, so the emission peaks at 1.42 eV. Of that relaxation, 0.33 eV is the correction for the cell's size, mostly for the ions' polarisation beyond it. The motion and its forces are only those within the cell. By the forces that set off that motion, the phonons' mean energy is 91 meV, and so the Huang–Rhys factor is 16. That makes the band 0.87 eV wide at half its height in the cold, and 0.89 eV at 300 K. The two states' parabolas cross 0.34 eV up, which is the classical barrier to capture without light. Any error in DD-RSH-CAM's gap passes into these energies. The two charges' structures weren't found in matching places and orientations, and copies that are alike in the crystal can differ in energy in this supercell at its one k-point. So the final state was relaxed again from its copy nearest the initial structure, and ended 0.08 eV lower. The relaxation above is to the state as first found, and is unsure by at least that difference, which is 5% of it. This capture is at the level (0/−1), 1.50 eV above the valence-band top and 2.92 eV below the conduction-band bottom. That isn't among the levels above, since the state at a charge of −1 misses being stable by 0.37 eV where it comes nearest. In that state, it has 5 O at 1.86 to 2.23 Å, where Zr had 6 O at 1.99 to 2.24 Å (of which 1 O is now 2.50 Å away), and lies 0.3 Å off the site, and one O atom has moved 1.7 Å off its site, and two O have formed a bond of 1.43 Å.", "The search can miss holes that are trapped on separate anions, and the hybrid was given a further start for them only where its notes say so, on one choice of atoms. So a state with several holes may lie lower than any here, by some tenths of an eV or more, which would move or add levels on the valence band's side.", "A further hole began with its spin parallel to the others. ", "This Li has no valence electron left to give once the defect's charge is −3, so at +3 the further holes are on the host's atoms."]}, "run_times": ["HSE06 single point, with a search for lower states, in our DFT code, 2 runs (60 atoms): 159 to 533 s each on 8 vCPUs (Intel Xeon).", "HSE06 relaxation, with a search for lower states, in our DFT code, 13 runs (60 atoms): 265 to 2,710 s each on 8 vCPUs (AMD EPYC, Intel Xeon).", "HSE06 band edges of the host in our DFT code (10 atoms): 26 s on 16 vCPUs (AMD EPYC).", "HSE06 relaxation of the host's own cell in our DFT code (10 atoms): 149 s on 8 vCPUs (Intel Xeon).", "HSE06 band edges of the host in our DFT code (10 atoms): 80 s on 8 vCPUs (Intel Xeon).", "DD-RSH-CAM single point, with a search for lower states, in our DFT code, 2 runs (60 atoms): 264 to 486 s each on 8 vCPUs (AMD EPYC, Intel Xeon).", "DD-RSH-CAM relaxation, with a search for lower states, in our DFT code, 13 runs (60 atoms): 576 to 4,279 s each on 8 vCPUs (AMD EPYC, Intel Xeon).", "DD-RSH-CAM band edges of the host in our DFT code (10 atoms): 46 s on 16 vCPUs (AMD EPYC).", "DD-RSH-CAM relaxation of the host's own cell in our DFT code (10 atoms): 126 s on 8 vCPUs (AMD EPYC).", "DD-RSH-CAM band edges of the host in our DFT code (10 atoms): 94 s on 8 vCPUs (AMD EPYC).", "HSE06 single point of a reference in our DFT code, 2 runs (1 to 2 atoms): 10 to 41 s each on 8 vCPUs (AMD EPYC).", "r²SCAN single point, with a search for lower states, in our DFT code, 3 runs (60 atoms): 32 to 45 s each on 8 vCPUs (AMD EPYC).", "r²SCAN single point of a reference in our DFT code, 2 runs (1 to 2 atoms): 3 to 8 s each on 8 vCPUs (AMD EPYC)."]}